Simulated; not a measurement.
{"material": "amorphous Ge₄₁Te₅₉", "nominal_atomic_percent": {"Ge": 41.0, "Te": 59.0}, "how_its_cells_were_made": "A learned potential (a NEP) cooled 6 melts of about 100 atoms (starting temperature 1200 K) at 0.7 to 6.3 K/ps, under 0.3 GPa, and another, PET-MAD, annealed them. VASP, in r²SCAN+rVV10 without spin, then relaxed each glass's atoms and volume at 0 K. The melts were cooled under a load, which was chosen to bring six trial glasses near their measured densities. So fast a quench leaves more disorder than a real glass has, and the composition may really crystallise or unmix.", "remarks": ["Some of these results are doubtful; see the notes after them."], "cells": 5, "density": {"method": "The volume that VASP's r²SCAN+rVV10 gave after the learned potential's quench.", "known_error": "It was about 4% under the measured density in 32 chalcogenide glasses and films.", "g_per_cm3": 5.52}, "thermal_conductivity": {"method": "Calculated by the harmonic theory of Allen and Feldman, in r²SCAN+rVV10 without spin, by our plane-wave PAW DFT code. That relaxed each cell's atoms again at its volume, to 0.003 eV/Å, and found its force constants by perturbation theory, at 300 eV and Γ. They were interpolated to 4×4×4 wavevectors. The long-ranged forces of the Born charges are left out in every cell, where the filled and empty levels at that k-point, which may be a defect's, lie within 0.5 eV, and the levels there are smeared by 0.05 eV. A mode's diffusivity sums its couplings to the others by the heat flux, and we gave that sum's delta function a Gaussian's standard deviation of 0.29 to 0.31 meV, which is four spacings of the lower half of the modes. The modes have Bose–Einstein statistics, and the structure is frozen at every temperature. Anharmonicity, the long free paths of sound waves, any electrons' heat and a film's interfaces are left out.", "known_error": "It usually reads low, and it failed its check on changes. For about 35 chalcogenide glasses and films at room temperature, it gave a median of about 0.75 of the measured value, and 0.6 to 1.15 for eight in ten. Most bulk selenides read about 0.7, as did Ge₂Sb₂Te₅, the best-measured film, while one laboratory's films and two Te-rich glasses mostly read high. It followed the changes among bulk Ge–Ga–Se glasses, but among like tellurides it did worse than assuming none. Other temperatures are unchecked, and many such glasses soften or crystallise below 600 K.", "numerical_tests": "In tests on about ten chalcogenide cells, another k-point moved the value at 300 K by up to 4%, and the recommended 500 eV by about 1% at most. Leaving out the Born charges' forces lowered it by 2 to 6%. VASP's force constants, with our own sum, gave 7% more in one cell. Twice the atoms moved GeSe₂'s by −1 ± 3%.", "at_300_k_w_per_m_k": 0.16, "its_standard_error_over_the_cells": 0.005, "by_cell_at_300_k_w_per_m_k": {"1": 0.153, "2": 0.148, "3": 0.152, "4": 0.176, "5": 0.169}, "thermal_diffusivity_at_300_k_mm2_per_s": 0.126, "by_temperature_w_per_m_k": {"100 K": 0.149, "150 K": 0.155, "200 K": 0.158, "250 K": 0.159, "300 K": 0.16, "400 K": 0.16, "500 K": 0.161, "600 K": 0.161}}, "minimum_thermal_conductivity": {"method": "Cahill and Pohl's formula, for comparison, with the speeds of sound from Voigt's averages of VASP's r²SCAN+rVV10 elastic constants. For those a learned potential proposed how the ions follow a strain.", "known_error": "It reads high. For about 35 chalcogenides, the value at 300 K was a median 1.3 times the measured one, and 1.1 to 2.1 for eight in ten. Such cells' Young's moduli average about 14% under the measured ones, so the speeds are probably a little low.", "longitudinal_and_transverse_speeds_km_per_s": [2.53, 1.38], "at_300_k_w_per_m_k": 0.29, "at_high_temperature_w_per_m_k": 0.29}, "thermodynamics": {"method": "Our harmonic sums over the same r²SCAN+rVV10 modes of our DFT code, at constant volume.", "known_error": "They weren't checked against measurements. They leave out anharmonicity, expansion, the glass transition and the configurational entropy.", "heat_capacity_j_per_g_k": {"100 K": 0.188, "150 K": 0.212, "200 K": 0.222, "250 K": 0.227, "300 K": 0.23, "400 K": 0.233, "500 K": 0.235, "600 K": 0.236}, "vibrational_entropy_at_300_k_j_per_k_and_mole_of_atoms": 46.4, "zero_point_energy_mev_per_atom": 20.4}, "vibrations": {"method": "Our sums over the same harmonic r²SCAN+rVV10 modes and Allen–Feldman diffusivities of our DFT code, with the cells pooled. A participation ratio is 1 where all atoms share a mode's energy equally.", "known_error": "They weren't checked against measurements. In four cells of various glasses, VASP's wavenumbers agreed within about 5 cm⁻¹ (root mean square). So small a cell describes the lowest band poorly, and overstates a localised mode's participation ratio.", "columns": ["per cent of the modes", "their mean diffusivity in mm²/s", "per cent of the conductivity at 300 K", "their mean participation ratio at Γ"], "by_wavenumber_per_cm": {"0 to 20": [2.3, 0.565, 10.8, 0.32], "20 to 40": [10.2, 0.304, 25.3, 0.46], "40 to 60": [15.3, 0.212, 26.4, 0.49], "60 to 80": [15.8, 0.152, 19.6, 0.47], "80 to 100": [9.7, 0.09, 7.1, 0.35], "100 to 120": [6.3, 0.055, 2.8, 0.21], "120 to 140": [7.2, 0.047, 2.7, 0.19], "140 to 160": [7.0, 0.031, 1.7, 0.16], "160 to 180": [8.0, 0.026, 1.6, 0.13], "180 to 200": [6.3, 0.017, 0.8, 0.1], "200 to 220": [5.9, 0.016, 0.7, 0.09], "220 to 240": [4.7, 0.014, 0.5, 0.08], "240 to 260": [0.9, 0.001, 0.0, 0.03], "260 to 280": [0.6, 0.001, 0.0, 0.03]}}, "notes_on_the_results": {"remarks": ["4 of the 6 melts showed Bragg peaks at first, and ended amorphous only when cooled again, faster.", "1 of the 6 melts ended with crystallites or stacked layers, and is left out."]}, "run_times": ["r²SCAN+rVV10 relaxation, perturbation theory and Allen–Feldman sums in our DFT code, 5 runs (100 atoms): 916 to 2,676 s each on 16 vCPUs (AMD EPYC)."]}